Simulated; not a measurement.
{"formula": "La7Pt5Ag", "space_group": "Cmcm", "property": "plasma frequency and Fermi velocity", "method": {"name": "r²SCAN", "program": "The DFT code and BoltzTraP2 26.3.1", "known_error": "In our tests on 28 metals, its plasma frequencies missed the measured ones by 13% in the median and were mostly too high, most of all in the magnets Fe and FeSn, at 1.7 and 2.6 times the measured."}, "notes": ["BoltzTraP2 interpolated the bands from 2816 irreducible k-points. The sums over the Fermi surface are at 300 K, without spin–orbit coupling. The plasma frequency is Drude's, unscreened. All electrons are taken to have one mean free path λ, which isn't calculated. Correlations that make electrons heavier are left out."], "structure": {"cell": {"a": 4.254, "b": 14.128, "c": 25.338}, "sites": [["La", "4c", 0, 0.4562, 0.25], ["La", "8f", 0, 0.0912, 0.6053], ["La", "8f", 0, 0.1763, 0.1718], ["La", "8f", 0, 0.3651, 0.5362], ["Pt", "4a", 0, 0, 0], ["Pt", "8f", 0, 0.2728, 0.072], ["Pt", "8f", 0, 0.4589, 0.6455], ["Ag", "4c", 0, 0.788, 0.25]], "relaxed_in": "r²SCAN", "starting_structure": "a calculated one from the Alexandria database"}, "values": {"plasma_frequency_eV": 2.26, "rms_fermi_velocity_1e5_m_per_s": 2.93, "resistivity_times_mean_free_path_1e-16_ohm_m2": 30.7, "lowest_plasma_frequency_eV": 1.98, "highest_plasma_frequency_eV": 2.4, "resistivity_times_mean_free_path_along_best_axis_1e-16_ohm_m2": 27.2, "resistivity_times_mean_free_path_along_worst_axis_1e-16_ohm_m2": 39.9}, "ground_state": {"method": "r²SCAN", "program": "dft", "energy_above_hull_meV_per_atom": 32, "magnetic_order": "none"}, "notes_on_the_results": {"notes": ["The plasma frequency is 2.40 eV along a, 2.39 along b and 1.98 along c, with a root mean square of 2.26. On their own k-mesh, these sums have 0.67 states per eV and atom at the Fermi level.", "The resistivity times λ is 27.2 × 10⁻¹⁶ Ω m² along b, 27.9 along a and 39.9 along c, with a harmonic mean of 30.7."]}, "run_times": {"this_property": ["r²SCAN single point with band energies, 17 runs (26 atoms, 54 k-points): from 43 s (bands at 33 k-points) to 8.2 min (bands at 320 k-points) on 16 vCPUs (Intel Xeon), summing to 51 min.", "BoltzTraP2, band interpolation and Boltzmann transport, 6 runs (26 atoms, 15 bands): from 3 s (33 irreducible k-points) to 59 s (2,816 irreducible k-points) on 4 vCPUs (AMD EPYC), summing to 86 s.", "Together these used 14 vCPU-hours."]}}